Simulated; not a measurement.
{"formula": "La3Ni13B2", "space_group": "P6/mmm", "property": "dilute substitutional solute", "of": {"solute": "O", "on_the_site_of": "B"}, "method": {"name": "r²SCAN supercell, relaxed in a fixed cell and corrected for its strain", "program": "dft", "known_error": "In pure non-magnetic metals, plain r²SCAN missed 22 measured heats of solution by 0.13 eV on average and up to 0.5, 32 changes of volume by 0.6 Å³ and up to 3.8, with transition metals' the worst, and 18 bindings with a vacancy by 0.07 eV and up to 0.2, and all three heats at saturation were 0.3 to 0.7 eV too high; no compound was checked; no magnet was checked in this functional."}, "notes": ["One atom of O took the place of one of B in an antiferromagnetic supercell of 108 atoms that repeats every 8.7 Å, and the atoms were relaxed in the fixed cell."], "caution": "The crystal's structure or ground state is in some doubt; see the notes after the results.", "values": {"replaces": "B", "heat_of_solution_from_its_element_eV": -1.26, "chemical_potential_of_the_replaced_atom_for_that_heat_from_its_element_eV": -1.02, "heat_of_solution_at_saturation_eV": 4.24, "change_of_volume_Å3_per_solute_atom": -0.2}, "structure": {"cell": {"a": 5.039, "c": 10.859}, "sites": [["La", "1a", 0, 0, 0], ["La", "2e", 0, 0, 0.3277], ["Ni", "3g", 0.5, 0, 0.5], ["Ni", "4h", "1/3", "2/3", 0.3192], ["Ni", "6i", 0.5, 0, 0.1319], ["B", "2c", "1/3", "2/3", 0]], "relaxed_in": "r²SCAN", "starting_structure": "a calculated one from the Materials Project"}, "ground_state": {"method": "r²SCAN", "program": "dft", "energy_above_hull_meV_per_atom": 5, "magnetic_order": "antiferromagnetic", "kind_of_order_is_decided_in_this_method": false}, "notes_on_the_results": {"notes": ["Its heat of solution on B is −1.26 eV, counted from O₂ molecules, so dissolving it gives off heat. That is for the growth of the host that favours the solute most, with a chemical potential, counted from the element at 0 K, of −1.02 eV for B, in equilibrium with solid LaNi₅, solid LaNi₄B (structure by analogy) and solid LaNi₃B from the Materials Project. At saturation the heat on B is 4.24 eV, with chemical potentials, counted from the elements at 0 K, of −5.45 eV for O and −0.96 eV for B, in equilibrium with solid LaNi₅, solid LaNi₄B (structure by analogy), solid La₂O₃ from the Materials Project and solid LaNi₁₂B₆ from the Materials Project. That heat depends on how stable solid LaNi₄B really is, for which only a predicted structure was used. The higher the heat at saturation, the less dissolves there. The other elements' sites weren't calculated, and may be cheaper.", "Relaxing moves the nearest atoms: 6 Ni by 0.10 Å outwards. The O stays on the site, and as nearest neighbours has 6 Ni at 2.14 Å. By the cell's stress and the host's bulk modulus, each atom of O would hardly change the crystal's volume, by −0.2 Å³. The O has next to no moment.", "No site between the atoms was calculated. The cell was relaxed again after the O had been pushed 0.3 Å off its place, so that no symmetry could hold it. That gained no more than 0.02 eV. A lower form may still have been missed. Zero-point motion and the entropy of vibrations are left out.", "The remaining notes are on the crystal's structure and ground state.", "The magnetic order is undecided, since the lowest states are too close to rank with confidence. DFT often gives a metal weak moments that the real one lacks, so this one's may not be real."]}, "run_times": {"this_property": ["Choice of a supercell: 1 s on 16 vCPUs (Intel Xeon).", "r²SCAN single point, 4 runs (spin-polarised): from 40 s (36 atoms, 441 k-points) to 8.6 min (108 atoms, 147 k-points) on 16 vCPUs (AMD EPYC), summing to 11 min.", "r²SCAN relaxation in a fixed cell, 3 runs (108 atoms, 18 k-points, spin-polarised): from 3.3 min (5 steps) to 13 min (8 steps) on 16 vCPUs, summing to 21 min.", "Together these used 8.3 vCPU-hours.", "Its runs, timed or not, include those on the perfect crystal, but not any shared ones behind its elements' energies and its competing phases."]}}